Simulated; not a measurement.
{"formula": "Ca2SiO4", "space_group": "I4/mmm", "property": "point defect", "of": {"defect": "Si vacancy"}, "method": {"name": "HSE06 supercell at one k-point, with the atoms held where r²SCAN left them after a search in PBEsol, and corrected for its size", "program": "VASP 6.6.1, with our DFT code for the band gap and the permittivities, and pydefect 0.10.1 for the correction", "known_error": "This sort of defect wasn't checked systematically, but donors' levels deeper than 0.1 eV were 0.3 eV from measured ones on average, and anion vacancies' 0.5 eV; it binds localised holes less deeply than our study in r²SCAN, by up to 2 eV in the widest gaps."}, "notes": ["Charges from +2 to −4 were calculated, in a supercell of 63 atoms whose images lie 9.5 Å apart. There, at one mean-value k-point, away from Γ, VASP relaxed 35 defect structures with PBEsol, and then, with r²SCAN, the best at each charge that the defect held. A relaxation stops, often at its first step in the second functional, once it is predicted to gain under 4 meV more in the first or 8 meV in the second, and that gain is counted. One that runs out of steps may have up to 50 meV left. The size correction (after Kumagai and Oba) uses a static permittivity of 11.7 to 16.3 by axis.", "At a charge of −2 or above, the vacancy's holes can bond the anions around it in many ways. So further starting structures brought those anions together, or moved one towards the empty site. The most promising new structures, if any, were also relaxed in r²SCAN, and count where it finds them clearly lower. A still lower one isn't ruled out.", "Only the nearest neighbours are listed, so longer bonds may be left out.", "The remaining notes are on the crystal's structure and ground state.", "The gap in r²SCAN is typically 20 to 30% too narrow, by our tests."], "caution": "Some of these results are doubtful; see the notes after them.", "structure": {"cell": {"a": 3.567, "c": 11.637}, "sites": [["Ca", "4e", 0, 0, 0.3538], ["Si", "2a", 0, 0, 0], ["O", "4c", 0, 0.5, 0], ["O", "4e", 0, 0, 0.1553]], "relaxed_in": "r²SCAN", "starting_structure": "a calculated one from the Materials Project"}, "values": {"host_band_gap_eV": 6.13, "stable_charges": null, "transition_levels": [{"charges": "+2/0", "above_valence_band_eV": null, "below_conduction_band_eV": null}, {"charges": "0/-1", "above_valence_band_eV": 1.41, "below_conduction_band_eV": 4.72}, {"charges": "-1/-3", "above_valence_band_eV": null, "below_conduction_band_eV": null}, {"charges": "-3/-4", "above_valence_band_eV": 2.04, "below_conduction_band_eV": 4.09}]}, "ground_state": {"method": "r²SCAN", "program": "our DFT code", "energy_above_hull_meV_per_atom": 153, "magnetic_order": "none"}, "notes_on_the_results": {"notes": ["VASP then ran HSE06 on seven of the defect's structures and on the perfect cell, with the atoms held. Those are the states that were stable in r²SCAN or might become so, and the hybrid hasn't tested any other charge. The valence-band top is the perfect cell's highest level, moved by r²SCAN's step from its k-point to the true top, and the gap of 6.1 eV is HSE06's by our DFT code.", "At a charge of −2 it was run only without spin, between two states that have spin. So a lower state there may have been missed, and the level that skips it isn't settled.", "As the Fermi level rises through the gap, the defect's charge seems to go from +2 to 0, then −1, then −3, then −4. (+2/0) isn't settled: at a charge of +1, its electron might trap itself in so polar a crystal, and no distortion that would trap it was calculated. Whatever that state's energy, the charges +2 and 0 cross 0.64 eV above the valence-band top and 5.48 eV below the conduction-band bottom. The charge of 0 may not be stable at all, since the state at a charge of +1 may lie lower. (0/−1) lies 1.41 eV above the valence-band top and 4.72 eV below the conduction-band bottom. (−1/−3) isn't settled, and came out 1.60 eV above the valence-band top and 4.52 eV below the conduction-band bottom. It takes more than one electron at once (negative U), and there the charge −2 lies 0.32 eV higher. (−3/−4) lies 2.04 eV above the valence-band top and 4.09 eV below the conduction-band bottom.", "Counting from the valence-band top, the study from r²SCAN's energies, in the same gap, has (+2/0) unsettled at 0.58 eV; (0/−3) unsettled at 1.30 eV; (−3/−4) at 2.58 eV. That study's energy at a charge of −3 isn't plain r²SCAN's, whose self-interaction tends to spread a carrier. The trapped hole's energy is taken from its orbital, as calculated in the same structure without that carrier.", "At a charge of −4, its 6 nearest O (at first 1.79 Å away) move about 0.2 Å outwards. At a charge of −3, with one unpaired electron and 78% of the atoms' spin on one O, its 6 nearest O (at first 1.79 Å away) move about 0.2 Å outwards. At a charge of −1, with one unpaired electron and 74% of the atoms' spin on two O, one O atom nearby moves 2.2 Å, and then has 1 O at 1.36 Å. At a charge of 0, one O atom nearby moves 1.4 Å, and then has 2 O at 1.45 to 1.48 Å. At a charge of +2, one O atom nearby moves 1.6 Å, and then has 2 O at 1.42 Å, while one other O atom moves 1.1 Å, and 4 atoms have between them formed 3 O–O bonds of 1.41 to 1.45 Å.", "At a charge of −1, HSE06 leaves a force of 1.7 eV/Å, net of any in the perfect cell, on an atom, so that state might gain up to some tenths of an eV by relaxing. With self-interaction taken out, the study in r²SCAN traps a hole 2.58 eV from the valence-band top, at a charge of −3. Methods can differ by half an eV or more on such a carrier, even on one structure.", "HSE06 often makes so wide a gap too narrow, by a few tenths of an eV or, in the widest, by over 2 eV, so levels may lie further from one edge or both than is given, and one just inside the true gap may be missed.", "The remaining notes are on the crystal's structure and ground state.", "The crystal lies 153 meV per atom above another structure of this formula, a measured one (COD 9014595) in space group Pnma."]}, "run_times": {"this_property": ["Our DFT code, r²SCAN single point (7 atoms, 147 k-points): 5 s on 4 vCPUs (AMD EPYC).", "Our DFT code, HSE06 single point with band energies (7 atoms, 64 k-points, bands at 2 k-points): 86 s on 16 vCPUs (AMD EPYC).", "Our DFT code, r²SCAN single point with band energies (7 atoms, 243 k-points, bands at 4 k-points): 5 s on 4 vCPUs (AMD EPYC).", "Our DFT code, r²SCAN DFPT Γ-point phonons, permittivity and Born charges with their ground state (7 atoms, 147 k-points, further k-points of its own for the field's response): 17 s on 4 vCPUs (AMD EPYC).", "pydefect, finite-size charge corrections, 44 runs: 1 to 3 s each on 4 vCPUs, summing to 1.8 min.", "Its runs, timed or not, include those on the perfect crystal, and the semilocal search for the defect's structures."]}}